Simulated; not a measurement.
{"formula": "AcH2", "space_group": "Fm-3m", "property": "relaxed structure and formation energy", "method": {"name": "r²SCAN", "program": "dft", "known_error": "On compounds other than oxides and halides in our tests, it missed measured formation enthalpies by 0.06 eV per atom and volumes by 1.6% on average."}, "notes": ["A learned potential took the relaxation's first steps, and DFT finished it. No distortion of lower symmetry was looked for, except any that an order of spins or orbitals brings, so the crystal may be unstable against one.", "The values with spin–orbit coupling rest on a further run, with no atom moved. All the others leave it out.", "The hull is built from a list of measured and predicted phases of these elements, in the same method. Most of those were relaxed by a learned potential and then loosely by DFT, which in a few left the potential's cell as it was.", "The states at the Fermi level are averaged over about 0.1 eV.", "The formation energy leaves out zero-point energy, which matters with so much hydrogen.", "The formation energy is relative to fcc Ac and H₂ molecules.", "Our list of phases has no other structure of this formula, so none was compared.", "Actinium has no stable isotope, so this crystal is radioactive."], "values": {"formation_energy_eV_per_atom": -0.688, "energy_above_hull_meV_per_atom": 0, "cohesive_energy_eV_per_atom": 3.42, "band_gap_eV": 0.0, "states_at_fermi_level_per_eV_per_atom": 0.29, "unenhanced_sommerfeld_coefficient_mJ_per_K2_per_mol_of_atoms": 0.68, "density_g_per_cm3": 7.34, "volume_Å3_per_atom": 17.28, "magnetic_order": "none", "formation_energy_with_spin_orbit_eV_per_atom": -0.687, "band_gap_with_spin_orbit_eV": 0.0, "states_at_fermi_level_with_spin_orbit_per_eV_per_atom": 0.29, "dimensions_of_bonding": 3, "is_polar": false, "nearest_neighbours_Å": {"Ac–H": 2.56}, "neighbours": {"Ac": "8 H at 2.56 Å and 12 Ac at 4.19 Å [AcH₈ cube]", "H": "4 Ac at 2.56 Å"}, "lowest_mixture_of_other_formulas": [{"formula": "Ac10H21", "space_group": "P-1", "share_of_atoms": 0.939, "formation_energy_eV_per_atom": -0.686, "structure_is_by_analogy": true}, {"formula": "AcH", "space_group": "R-3m", "share_of_atoms": 0.061, "formation_energy_eV_per_atom": -0.519, "structure_is_from": "Alexandria"}], "energy_above_that_mixture_meV_per_atom": -12}, "measured": ["Measured: density 8.35 g/cm³ (298 K).", "Measured: density 8.35 g/cm³ (fcc)."], "structure": {"cell": {"a": 5.919}, "sites": [["Ac", "4a", 0, 0, 0], ["H", "8c", 0.25, 0.25, 0.25]], "relaxed_in": "r²SCAN", "before_relaxation": {"source": "a calculated one from the Materials Project", "space_group": "Fm-3m", "cell": {"a": 5.916}, "sites": [["Ac", "4a", 0, 0, 0], ["H", "8c", 0.25, 0.25, 0.25]]}}, "notes_on_the_results": {"notes": ["The relaxed crystal is itself among the listed phases, one from the Materials Project, and the Materials Project or the COD lists a sample in its space group.", "No lower state came from starting with parallel spins."]}, "run_times": {"relaxation_and_ground_state": ["r²SCAN single point, 4 runs (3 atoms): from 2 s (9×9×9 k-mesh, light settings) to 6 s (9×9×9 k-mesh, spin-polarised, light settings) on 4 vCPUs (AMD EPYC), summing to 16 s.", "r²SCAN relaxation, 2 runs (3 atoms, 4 steps): 6 s (9×9×9 k-mesh) and 15 s (16×16×16 k-mesh) on 4 vCPUs (AMD EPYC).", "r²SCAN single point with band energies (3 atoms, 1,024 k-points, bands at 145 k-points): 5 s on 4 vCPUs (AMD EPYC).", "r²SCAN single point with density of states (3 atoms, 14×14×14 k-mesh): 5 s on 4 vCPUs (AMD EPYC).", "r²SCAN+SOC single point with density of states (3 atoms, 14×14×14 k-mesh): 9 s on 16 vCPUs (AMD EPYC).", "Together these used 5.5 vCPU-minutes."]}}